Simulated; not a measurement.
{"formula": "Na2BaSr2Sn2", "space_group": "R-3m", "property": "Bader charges", "method": {"name": "r²SCAN, with Bader's analysis of the density", "program": "our DFT code", "known_error": "In our tests on over 100 crystals, our DFT code's and VASP's mean charges of an element differed by 0.01 e in the median, and by about 0.3 e at most, in perchlorates, where our DFT code's match a calculation with all the electrons."}, "notes": ["A Bader charge is not an oxidation state: in a salt it's usually smaller, and in an alloy it also counts how the atoms share the space.", "Our own script averages the atoms' charges, and gives any maximum of the density on a bond between two like atoms of a non-metal or metalloid to those atoms.", "The values leave out spin–orbit coupling.", "The remaining notes are on the crystal's structure and ground state.", "With spin–orbit coupling a gap in r²SCAN is usually too narrow, so it needn't be nearer the real one than the gap without."], "values": {"mean_charges_e": {"Na": 0.74, "Ba": 1.16, "Sr": 1.24, "Sn": -2.56}, "mean_basin_volumes_Å3": {"Na": 11.8, "Ba": 35.5, "Sr": 25.7, "Sn": 73.2}}, "structure": {"cell": {"a": 5.49, "c": 29.542}, "sites": [["Na", "6c", 0, 0, 0.401], ["Ba", "3a", 0, 0, 0], ["Sr", "6c", 0, 0, 0.1303], ["Sn", "6c", 0, 0, 0.2515]], "relaxed_in": "r²SCAN", "starting_structure": "a calculated one from the Alexandria database"}, "ground_state": {"method": "r²SCAN", "program": "our DFT code", "energy_above_hull_meV_per_atom": 44, "magnetic_order": "none"}, "notes_on_the_results": {"notes": ["The remaining notes are on the crystal's structure and ground state.", "At its size, the gap in r²SCAN is typically 20 to 40% too narrow, by our tests, and can be under half the real one."]}, "run_times": {"this_property": ["Our DFT code, r²SCAN single point with Bader charges (7 atoms, 196 k-points): 17 s on 4 vCPUs (Intel Xeon)."]}}